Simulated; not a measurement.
{"formula": "SrIn2SnO6", "space_group": "R-3", "property": "lattice thermal conductivity", "of": {"temperature_K": 600}, "method": {"name": "the phonons' Boltzmann equation with three-phonon, four-phonon and isotope scattering, and wave-like tunnelling between branches, on forces from r²SCAN", "program": "The DFT code, phono3py 4.13 and FourPhonon 1.3, with our own scripts for the force constants", "known_error": "In our test of r²SCAN near 300 K on 44 crystals that are bonded in three dimensions, it lay typically 13% above single crystals' measured values and 50% above polycrystals', and one in ten was off by a factor of 2."}, "notes": ["The crystal is taken as perfectly ordered, and any mixing of its elements on one kind of site, as in a solid solution, would usually lower the conductivity, and greatly if their masses differ widely.", "The conductivity is a mean over directions, for the perfect lattice as it is at 0 K, whether or not that survives to this temperature.", "The force constants were fitted to the forces in 142 randomly displaced supercells, with Born charges found by perturbation theory with r²SCAN.", "The strongest bonds set the cubic forces' share, which says little of a loosely held atom.", "The carriers' medians are weighted by the heat that each mode carries, and that of the free path needn't be the product of the other two. These medians follow whichever modes still carry the heat, so more scattering can raise them.", "The carriers' speed along a direction is only its part that way, and the figures that name no direction are of the mean.", "Branches are counted from the lowest at each wavevector.", "The phonons' mesh has 1,089 wavevectors, and a listed mode's share of the heat is that of all its equivalent wavevectors together. The modes nearest Γ also stand for the longer waves that the mesh misses, so their shares, and those of the lowest frequencies, depend on the mesh.", "Tunnelling between branches is in the conductivity, and is left out of the shares of the heat and of the medians.", "Wavevectors q are in the reciprocal axes of the conventional cell.", "The values leave out spin–orbit coupling.", "The remaining notes are on the crystal's structure and ground state.", "The gap in r²SCAN is typically 20 to 30% too narrow, by our tests."], "structure": {"cell": {"a": 5.532, "c": 17.629}, "sites": [["Sr", "3a", 0, 0, 0], ["In", "6c", 0, 0, 0.1859], ["Sn", "3b", 0, 0, 0.5], ["O", "18f", 0.0019, 0.3608, 0.7713]], "relaxed_in": "r²SCAN", "starting_structure": "a calculated one from the Open Quantum Materials Database"}, "values": {"conductivity_W_per_m_K": 4.1, "conductivity_by_axis_W_per_m_K": {"a": 5.0, "b": 5.0, "c": 2.1}, "isotopically_pure_conductivity_W_per_m_K": 4.1, "conductivity_in_100_nm_grains_W_per_m_K": 3.0, "conductivity_by_axis_within_one_100_nm_grain_W_per_m_K": {"a": 3.7, "b": 3.7, "c": 1.6}, "frequency_below_which_heat_is_carried_in_100_nm_grains_cm-1": {"50%": 74, "90%": 179}, "percent_of_heat_by_the_lowest_three_branches_in_100_nm_grains": 67, "lattice_thermal_diffusivity_mm2_per_s": 1.6, "isochoric_heat_capacity_MJ_per_m3_K": 2.5, "heat_carriers": {"median_free_path_nm": 25, "median_speed_km_per_s": 3.2, "median_lifetime_ps": 7.0, "percent_of_heat_capacity_that_carries_half_the_heat": 0.85}, "heat_carriers_along_the_best_direction": {"median_speed_km_per_s": 2.7, "median_lifetime_ps": 6.7, "percent_of_heat_capacity_that_carries_half_the_heat": 0.5}, "heat_carriers_along_the_worst_direction": {"median_speed_km_per_s": 1.8, "median_lifetime_ps": 8.1, "percent_of_heat_capacity_that_carries_half_the_heat": 0.41}, "frequency_below_which_heat_is_carried_cm-1": {"50%": 61, "90%": 168}, "percent_of_heat_by_frequency_cm-1": {"0 to 25": 6, "25 to 50": 35, "50 to 75": 21, "75 to 100": 13, "100 to 125": 7, "125 to 150": 5, "150 to 175": 4, "175 to 200": 3, "200 to 225": 1, "over 225": 5}, "percent_of_heat_by_branch": {"1": 16, "2": 29, "3": 31, "4": 2, "5": 4, "6": 1, "7 to 30": 18}, "modes_that_carry_the_most_heat": [{"branch": 3, "at": "q = (1/11, 0, 0)", "equivalent_wavevectors": 6, "frequency_cm-1": 41, "speed_km_per_s": 6.3, "lifetime_ps": 35, "percent_of_heat": 9.7}, {"branch": 2, "at": "q = (1/11, 0, 0)", "equivalent_wavevectors": 6, "frequency_cm-1": 23, "speed_km_per_s": 3.6, "lifetime_ps": 44, "percent_of_heat": 4.0}, {"branch": 3, "at": "q = (1/11, 0, 1/3)", "equivalent_wavevectors": 6, "frequency_cm-1": 46, "speed_km_per_s": 5.7, "lifetime_ps": 15, "percent_of_heat": 3.0}, {"branch": 3, "at": "q = (0, 1/11, 1/3)", "equivalent_wavevectors": 6, "frequency_cm-1": 46, "speed_km_per_s": 5.7, "lifetime_ps": 14, "percent_of_heat": 2.7}, {"branch": 3, "at": "q = (1/11, 1/11, 0)", "equivalent_wavevectors": 6, "frequency_cm-1": 69, "speed_km_per_s": 5.8, "lifetime_ps": 10, "percent_of_heat": 1.9}, {"branch": 2, "at": "q = (0, 1/11, 1/3)", "equivalent_wavevectors": 6, "frequency_cm-1": 28, "speed_km_per_s": 3.2, "lifetime_ps": 26, "percent_of_heat": 1.6}, {"branch": 2, "at": "q = (1/11, 0, 1/3)", "equivalent_wavevectors": 6, "frequency_cm-1": 28, "speed_km_per_s": 3.2, "lifetime_ps": 24, "percent_of_heat": 1.5}, {"branch": 2, "at": "q = (1/11, 1/11, 0)", "equivalent_wavevectors": 6, "frequency_cm-1": 39, "speed_km_per_s": 3.4, "lifetime_ps": 24, "percent_of_heat": 1.5}], "heat_capacity_weighted_anharmonic_linewidth_percent_of_frequency": 3.5, "cubic_forces_at_classical_thermal_displacements_percent_of_harmonic": 23, "four_phonon_percent_of_heat_carrying_phonons_scattering": 8, "tunnelling_percent_of_conductivity": 8}, "ground_state": {"method": "r²SCAN", "program": "dft", "energy_above_hull_meV_per_atom": 68, "magnetic_order": "none"}, "notes_on_the_results": {"notes": ["The conductivity would be 9% higher without four-phonon scattering, and unchanged in the relaxation-time approximation.", "Our own correction for the longest sound waves, which phono3py's mesh samples poorly, gives 11% of the conductivity.", "The grains' walls are taken to scatter every phonon. The conductivity in grains includes 0.34 W/(m K) of tunnelling, which was calculated again with the walls' scattering added to the modes' widths. The values by axis within one grain include tunnelling.", "Tunnelling isn't calculated again for the mean values without four-phonon scattering and with one isotope of each element, but is held at 0.34 W/(m K).", "By the fitted force constants, the lowest optical mode at Γ is 105 cm⁻¹, moving the atoms mostly perpendicular to c, with 82% of its kinetic energy on Sr and 13% on In; and the lowest mode of the waves that double the cell, at q = (0, 0, 3/2), is 47 cm⁻¹, moving the atoms mostly perpendicular to c, with 56% of its kinetic energy on In, 25% on Sn and 19% on O. A mode can be low because its atoms are heavy, so these shares needn't show which atom is held most loosely.", "A separate calculation of its harmonic spectrum, by frozen waves, found no imaginary mode at its own wavevectors."]}, "run_times": {"this_property": ["Drawing of randomly displaced supercells: 1 s on 4 vCPUs (AMD EPYC).", "r²SCAN single point, 132 runs: from 8 s (30 atoms, 6 k-points) to 29 s (50 atoms, 6 k-points) on 4 vCPUs (AMD EPYC), summing to 40 min.", "r²SCAN single point, 14 runs (50 atoms): from 6 s to 14 s (both of those: 2×2×2 k-mesh) on 16 vCPUs (AMD EPYC), summing to 2.2 min.", "r²SCAN DFPT permittivity and Born charges with their ground state (10 atoms, 100 k-points, further k-points of its own for the field's response): 13 s on 16 vCPUs (AMD EPYC).", "phono3py and FourPhonon, phonon Boltzmann transport with three-phonon scattering and randomly sampled four-phonon processes, after a fit of force constants to given forces (10 atoms, 1,089 three-phonon q-points): 5.2 min on 16 vCPUs (AMD EPYC).", "Together these used 4.7 vCPU-hours."]}}